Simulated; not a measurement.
{"formula": "Ni2TiIn", "space_group": "Fm-3m", "property": "relaxed structure and ground state", "method": {"name": "BLYP", "program": "dft", "in_general": "The crystal is relaxed with density functional theory in a plane-wave PAW code, using BLYP, a GGA functional, with spin. DFT starts from a learned potential's guess (PET-MAD or PET-OMat) where that lies near the starting structure, and from the starting structure too where the guess goes far. A few collinear magnetic orders are tried wherever a moment survives, and the relaxation keeps the starting symmetry unless such an order lowers it. All this is at 0 K, for perfectly ordered crystals, without zero-point energy, spin–orbit coupling, a Hubbard U or long-range dispersion forces."}, "values": {"volume_Å3_per_atom": 15.02, "density_g_per_cm3": 7.74, "formation_energy_eV_per_atom": -0.286, "band_gap_eV": 0.0, "magnetic_order": "none"}, "structure": {"cell": {"a": 6.218}, "sites": [["Ni", "8c", 0.25, 0.25, 0.25], ["Ti", "4a", 0, 0, 0], ["In", "4b", 0.5, 0.5, 0.5]], "relaxed_in": "BLYP", "starting_structure": "a calculated one from the Materials Project", "before_relaxation": {"space_group": "Fm-3m", "cell": {"a": 6.126}, "sites": [["Ni", "8c", 0.25, 0.25, 0.25], ["Ti", "4a", 0, 0, 0], ["In", "4b", 0.5, 0.5, 0.5]]}}, "notes_on_the_results": {"notes": ["Relaxed Ni₂TiIn: space group Fm-3m, 4 atoms in the primitive cell, 15.02 Å³ per atom, 7.74 g/cm³", "Neighbours: Ni has 4 Ti at 2.69 Å, 4 In at 2.69 Å and 6 Ni at 3.11 Å. Ti has 8 Ni at 2.69 Å and 6 In at 3.11 Å. In has 8 Ni at 2.69 Å and 6 Ti at 3.11 Å.", "Formation energy: −0.286 eV per atom, from ferromagnetic fcc Ni (space group Fm-3m), hcp Ti (space group P6_3/mmc) and tetragonal In (space group I4/mmm).", "Magnetism: no moments. No lower state came from starting with parallel or opposed spins.", "Band gap (BLYP): none, so it is a metal. The density of states at the Fermi level, averaged over about 0.1 eV, is 1.01 per eV per atom."]}, "run_times": {"this_calculation": ["BLYP single point, 12 runs: from 3 s (4 atoms, 8×8×8 k-mesh, light settings) to 10 s (4 atoms, 8×8×8 k-mesh, spin-polarised, light settings) on 4 vCPUs (AMD EPYC), summing to 65 s.", "BLYP relaxation, 2 runs (4 atoms, 5 steps): 5 s (9×9×9 k-mesh) and 10 s (15×15×15 k-mesh) on 4 vCPUs (AMD EPYC).", "BLYP single point with band energies (4 atoms, 9×9×9 k-mesh, bands at 132 k-points): 4 s on 4 vCPUs (AMD EPYC).", "Together these used 5.6 vCPU-minutes."]}}